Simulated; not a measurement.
{"step": "CH2CHNH2* → CH2CHNH* + H*", "face": "NiAl(110)", "about": "Part of a network of reactions for the thermal atomic layer deposition of NiAl on itself. The slab was cut from the crystal at rev-vdW-DF2's lattice (a = 2.881 Å), and is 6.2 Å thick, with its lowest 50% of atoms held and Al and Ni outermost. In rev-vdW-DF2 it had the lowest surface energy of 8 endings of 5 low-index faces that aren't polar, each in its smallest cell, at chemical potentials midway between those of the film's equilibria with its two neighbouring solids. In rev-vdW-DF2's tests of this slab with Cl, CO and an adatom, a finer k-mesh than the energies' moved an energy of adsorption by up to 0.02 eV (1.2%), a wider cell (where the site was the same) by 0.01 eV (1.1%), and more held layers by 0.04 eV (2.9%), where the percentages are of those energies' mean size.", "method": "Plane-wave PAW DFT in our DFT code. rev-vdW-DF2 made the structures and vibrations, from starts that learned potentials proposed, and r²SCAN+rVV10, optB88-vdW and RPBE are single points on those structures. optB88-vdW is close kin to rev-vdW-DF2, so their agreement shows little, and RPBE has no dispersion, so it binds large fragments too weakly. A star marks what is adsorbed. Each fragment is alone in its cell on a clean face, where a film that grows is crowded and rough. Energies are electronic, with no zero-point energy unless they say so. The slab is Al32Ni32, with its lowest 32 atoms held, in a cell of 0.94 nm² by 22.5 Å, with a dipole correction. Its k-mesh is 2×2 shifted for structures and 3×3 for energies, which are extrapolated from a Gaussian smearing of 0.2 eV. Each energy had a search for lower electronic states. rev-vdW-DF2's also tested for a magnet, and the other methods have spin only where it found one. Wavenumbers are with the slab held still, so by the reduced mass the stretch of a bond to one of its atoms is too low, by up to about half where that atom is much the lighter. Reactants and products are each at their lowest found, and apart, from runs that aren't among those timed here. Free molecules and solids were relaxed in rev-vdW-DF2 too, in cells and meshes of their own, and each method has one cutoff for them and the slab. Atoms count as bonded within 1.22 times the sum of their covalent radii plus 0.1 Å, and hollows of different stacking aren't told apart.", "search": "The learned potential PET-MAD began 18 scans and 40 guesses with the bonds half made, and refined the lowest, which it also tried at 24 other places. Another learned potential climbed from 32 copies of the lowest tops. DFT tried 3 of the lowest paths, and a lower one may exist. Moves between sites and conformers are taken to be faster than the step. One calculator jumped between all these structures, which is the likely cause of any warning on its trajectory's energy.", "known_errors": ["Against 15 barriers of small molecules on Ru, Rh, Ir and NiAl, derived from measurements (three are those of functionals that match molecular beams, one of them RPBE), the mean absolute error was 0.41 eV (46% of the mean size) in rev-vdW-DF2, 0.50 (55%) in r²SCAN+rVV10, 0.35 (39%) in optB88-vdW and 0.16 (18%) in RPBE. On average rev-vdW-DF2 put the 7 from the gas 0.56 eV (77%) too low, the 5 splittings on the surface 0.29 eV (31%) too low and the 3 recombinations 0.28 eV (22%) too high. In rev-vdW-DF2, 29 differences between them of over 0.2 eV (0.87 on average) were 58% off, and 86% had the right sign. So rev-vdW-DF2 missed our pass mark (0.2 eV and 25%, with differences under 50% off and 85% right in sign). RPBE met it. Trends between faces are barely tested. No measured case had a halogen, a precursor or a large ligand, or was on Mo or a silicide.", "A random 162 steps were searched again on PET-MAD alone, about three times as hard and from another seed. In rev-vdW-DF2 its top was over 0.1 eV lower (about 14% of a typical barrier) in 24, and that much higher in 11. Only 10 of the lower ones were converged saddles that lead to the products, and those were at most 0.5 eV lower.", "As a test of the program alone, VASP made r²SCAN+rVV10 single points on the same structures for 1099 steps of smaller fragments without spin. Its barriers differed from our DFT code's by a mean 0.004 eV (0.6% of their mean size), and by at most 0.03."], "outcome": "The top is a saddle that was converged on DFT's forces, with a negative curvature along its mode. DFT relaxations from its two sides gave the structures before and after it. Those could stop at 0.05 eV/Å, so either may be a shelf and no true minimum.", "top_above_the_reactants_eV": {"rev-vdW-DF2": 0.86, "r²SCAN+rVV10": 0.9, "optB88-vdW": 0.88, "RPBE": 0.97, "range": "0.11 eV, 12% of their mean size (0.04 eV without RPBE)"}, "top_above_the_free_molecule_eV": {"rev-vdW-DF2": 0.0, "r²SCAN+rVV10": -0.2, "optB88-vdW": 0.08, "RPBE": 1.01, "range": "1.21 eV, 375% of their mean size (0.28 eV without RPBE)", "signs": "differ"}, "reaction_energy_eV": {"rev-vdW-DF2": -0.17, "r²SCAN+rVV10": -0.31, "optB88-vdW": -0.14, "RPBE": 0.06, "range": "0.37 eV, 218% of their mean size (0.17 eV without RPBE)", "signs": "differ, but only by RPBE's"}, "rates": {"about": "By transition-state theory, at kT/h over the highest in free energy of the top and the two sides, with no tunnelling, diffusion or count of equivalent paths. Where two fragments meet, a constant is per site, and is to be multiplied by both coverages. The adsorbate's atoms vibrate harmonically on a rigid slab, with imaginary modes and those under 50 cm⁻¹ raised to that, which understates the entropy of what is loosely bound.", "°C": [200, 300, 400], "forward": {"rev-vdW-DF2_zero_point_change_to_the_top_eV": -0.23, "rev-vdW-DF2_prefactor_over_the_top_at_300_°C_per_s": "4.7e+12", "log10_rate_constant_per_s": {"rev-vdW-DF2": [5.9, 7.1, 8.0], "r²SCAN+rVV10": [5.5, 6.8, 7.7], "optB88-vdW": [5.7, 6.9, 7.9], "RPBE": [4.7, 6.2, 7.2], "range": [1.2, 0.9, 0.8], "range_without_RPBE": [0.4, 0.3, 0.3]}}, "backward": {"rev-vdW-DF2_zero_point_change_to_the_top_eV": -0.06, "rev-vdW-DF2_prefactor_over_the_top_at_300_°C_per_s": "2.0e+13", "log10_rate_constant_per_s": {"rev-vdW-DF2": [2.9, 4.8, 6.1], "r²SCAN+rVV10": [1.1, 3.3, 4.8], "optB88-vdW": [3.0, 4.9, 6.2], "RPBE": [4.2, 5.9, 7.1], "range": [3.1, 2.6, 2.3], "range_without_RPBE": [1.9, 1.6, 1.4]}}, "from_the_gas": {"about": "Of an ideal gas that is trapped at every collision, and then either leaves or takes this step, on 15 sites a nm².", "collisions_per_site_and_s_at_10_Pa": [12000.0, 11000.0, 10000.0], "log10_chance_per_collision": {"rev-vdW-DF2": [-3.5, -3.7, -3.8], "r²SCAN+rVV10": [-1.4, -2.0, -2.3], "optB88-vdW": [-4.3, -4.4, -4.4], "RPBE": [-14.3, -12.6, -11.4], "range": [12.9, 10.6, 9.1], "range_without_RPBE": [2.9, 2.4, 2.1]}}}, "in_rev-vdW-DF2": {"apart": {"CH2CHNH2*": "C to 1 Ni (×2); N to 1 Al", "CH2CHNH*": "C to 1 Ni (×2); N to 1 Al and 1 Ni", "H*": "H to 1 Al and 2 Ni"}, "along_the_path": {"before": {"eV_against_the_top_on_the_structures_mesh": -0.85, "parting_N6–H7_Å": 1.03, "bonded": "C to 1 Ni (×2); N to 1 Al"}, "top": {"eV_against_the_top_on_the_structures_mesh": 0.0, "parting_N6–H7_Å": 1.54, "bonded": "C to 1 Ni (×2); N to 1 Al; H to 1 Ni"}, "after": {"eV_against_the_top_on_the_structures_mesh": -0.81, "parting_N6–H7_Å": 3.27, "bonded": "C to 1 Al and 1 Ni; C to 1 Ni; N to 1 Al; H to 1 Al and 2 Ni"}}, "at_the_top": {"bonds_to_the_slab_Å": {"C1–Ni(s)": [2.09], "C4–Ni(s)": [2.09], "N6–Al(s)": [1.93], "H7–Ni(s)": [1.65]}, "own_bonds_Å": {"C1–H2": 1.09, "C1–H3": 1.09, "C1–C4": 1.43, "C4–H5": 1.1, "C4–N6": 1.42, "N6–H8": 1.02}, "bader_charge_e": -0.82, "bader_charges_e": {"C1": -0.21, "H2": 0.04, "H3": 0.03, "C4": 0.2, "H5": 0.04, "N6": -1.26, "H7": -0.02, "H8": 0.38}, "work_function_eV": {"clean": 4.89, "with_it": 4.09}, "d_band_centre_of_the_bonded_atoms_when_clean_eV": -1.53, "largest_move_of_a_slab_atom_Å": 0.23, "wavenumbers_cm-1": "829i 91 181 211 298 366 460 500 526 740 777 845 907 922 1023 1104 1169 1189 1341 1422 2963 2995 3078 3379", "structure_Å": "C1 0.00 0.00 2.00; H2 -0.54 -0.93 2.21; H3 0.99 0.07 2.46; C4 -0.78 1.19 1.93; H5 -0.35 2.10 2.39; N6 -2.20 1.14 1.84; H7 -2.65 2.43 1.14; H8 -2.73 1.16 2.71; Ni(s) -0.04 0.73 0.04; Al(s) -2.71 0.61 0.06; Ni(s) -3.40 3.10 -0.17"}}, "notes": ["No barrier was sought between the gas and its adsorbed state."], "run_times": ["a search for a fragment's poses with the learned potential PET-MAD (72 atoms): 331 s on 16 vCPUs (AMD EPYC).", "a search for a step's saddles with the learned potential PET-MAD (72 atoms): 564 s on 16 vCPUs (AMD EPYC).", "rev-vdW-DF2 search for a saddle and its ends in our DFT code, with the learned potential PET-MAD choosing the steps (72 atoms): 529 s on 16 vCPUs (AMD EPYC).", "rev-vdW-DF2 relaxation of a slab in our DFT code (64 atoms): 23 s on 16 vCPUs (AMD EPYC).", "rev-vdW-DF2 single point on a slab in our DFT code, with a search for lower electronic states, 3 runs (64 to 72 atoms): 11 to 179 s each on 16 vCPUs (AMD EPYC).", "r²SCAN+rVV10 single point on a slab in our DFT code, with a search for lower electronic states, 2 runs (64 to 72 atoms): 71 to 74 s each on 16 vCPUs (AMD EPYC).", "optB88-vdW single point on a slab in our DFT code, with a search for lower electronic states, 2 runs (64 to 72 atoms): 18 to 30 s each on 16 vCPUs (AMD EPYC).", "RPBE single point on a slab in our DFT code, with a search for lower electronic states, 2 runs (64 to 72 atoms): 17 to 31 s each on 16 vCPUs (AMD EPYC).", "searches for saddles and their ends with a learned potential, and not DFT (72 atoms): 9 s on one shared H100.", "rev-vdW-DF2 force constants of an adsorbate by finite differences in our DFT code, 2 runs (72 atoms): 212 to 278 s each on 16 vCPUs (AMD EPYC)."]}